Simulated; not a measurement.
{"formula": "AgSbSO2F6", "space_group": "P2_1/c", "property": "elastic stiffness", "method": {"name": "r²SCAN, from the stresses under strains of about 1% with the atoms relaxed, at 0 K", "program": "dft", "known_error": "In our tests of r²SCAN on semiconductors and insulators without moments, the bulk modulus was typically 6% from the measured one (167 crystals), and the shear modulus 4%, mostly too high (57)."}, "notes": ["The constants are the independent ones, in Voigt's notation, with x along a and y in the plane of a and b.", "The values leave out spin–orbit coupling.", "The remaining notes are on the crystal's structure and ground state.", "r²SCAN puts Cu's and Ag's filled d levels too high, so such a compound's gap is typically 1 to 2 eV too narrow, and can close.", "With spin–orbit coupling a gap in r²SCAN is usually too narrow, so it needn't be nearer the real one than the gap without."], "caution": "Some of these results are doubtful; see the notes after them.", "values": {"bulk_modulus_GPa": null, "shear_modulus_GPa": null, "young_modulus_GPa": null, "poisson_ratio": null, "elastically_stable": null, "elastic_constants_GPa": {"C11": 38.4, "C12": 6.7, "C13": 9.7, "C22": 32.4, "C23": 15.7, "C33": 41.5, "C44": 9.5, "C55": 4.5, "C66": -0.1, "C15": 0.7, "C25": 0.1, "C35": 0.1, "C46": 0.7}, "density_g_per_cm3": 4.03}, "structure": {"cell": {"a": 7.535, "b": 8.099, "c": 13.231, "beta": 123.58}, "sites": [["Ag", "4e", 0.2068, 0.2426, 0.4666], ["Sb", "4e", 0.132, 0.7407, 0.3742], ["S", "4e", 0.5019, 0.575, 0.7259], ["O", "4e", 0.3639, 0.0459, 0.6449], ["O", "4e", 0.4174, 0.0707, 0.1508], ["F", "4e", 0.0789, 0.6925, 0.4958], ["F", "4e", 0.0698, 0.5344, 0.881], ["F", "4e", 0.1588, 0.2008, 0.2479], ["F", "4e", 0.1745, 0.714, 0.7481], ["F", "4e", 0.2005, 0.5146, 0.3747], ["F", "4e", 0.4245, 0.7188, 0.9928]], "relaxed_in": "r²SCAN", "starting_structure": "a calculated one from the Materials Project"}, "ground_state": {"method": "r²SCAN", "program": "dft", "energy_above_hull_meV_per_atom": 1, "magnetic_order": "none"}, "notes_on_the_results": {"notes": ["No moduli are given, since a strain in the proportions ε₄ = −0.1, ε₆ = 1 costs too little to tell whether the crystal is mechanically stable.", "The remaining notes are on the crystal's structure and ground state.", "The ground state's band edges weren't searched for again with spin–orbit coupling, so its gap with that may be too wide."]}, "run_times": {"this_property": ["r²SCAN relaxation in a fixed cell for the elastic constants, 9 runs (44 atoms, 36 k-points): from 19 s (1 step) to 83 s (6 steps) on 16 vCPUs (AMD EPYC), summing to 8.7 min."]}}